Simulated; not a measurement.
{"material": "amorphous As₂₅Sb₅Se₄₁.₃Te₂₈.₇", "family": "chalcogenide glasses", "design": {"Ge": 0, "As": 25, "Sb": 5, "Si": 0, "Ga": 0, "chalcogens": {"Se": 59, "Te": 41}}, "nominal_atomic_percent": {"As": 25, "Sb": 5, "Se": 41.3, "Te": 28.7}, "method": "A learned potential (a NEP fitted to r²SCAN-D3) cooled 16 melts of about 400 atoms from 1400 K at 0.5 K/ps in LAMMPS. The melts were cooled under 0.1 GPa, which was then released. The densities and neighbours are the potential's, at 300 K, over the 16 that stayed amorphous. The mean coordination counts an atom's neighbours, which lie within 1.18 times the sum of the covalent radii. The neighbours are counted in the same way. The rest are means over small cells, which the potential quenched faster. r²SCAN-D3 in the DFT code relaxed the atoms without spin, in a cell whose volume the potential had set, and HSE06 was run on the result. A gap lies between a cell's highest filled and lowest empty levels at Γ. The gap without tail states leaves about four orbitals per hundred atoms out of each band. The formation energy is from the elements' crystals, with no correction. The quench is many orders of magnitude faster than any real melt's, and the glass has no hydrogen or pores, so a deposited film may be denser or lighter. This composition may crystallise or unmix when it is really melted. In tests r²SCAN-D3 lowered the potential's resting cells by 20 to 75 meV/atom, so the potential's structures are approximate. No glass with Sb and without Ge was compared with measurements. In such selenides this potential has given Sb four Se at 2.72 Å, where measured Ge–Ga–Sb–Se glasses have three at 2.58 Å, so this network may be its artefact.", "check_against_measurements": {"summary": "This method's density was compared with 44 bulk chalcogenide glasses. It was 5% low on average and 12% low at worst, and a change between any two was off by 4.4% (root mean square). Between like glasses of one series it did no better than keeping the volume of an atom constant. The error follows the composition, for a reason that is unchecked. Ge–As–Se glasses with at most 25% Ge and at least 60% Se were 6 to 10% too light and GeS₂ 12%, while selenides with 33 to 40% Ge were within 2%, glasses with Ga within about 3%, and tellurides 0 to 5% too light. The number density is the same quantity over the known mean mass, so it has the same errors. No deposited film was compared, and nor was any gap, formation energy or coordination number.", "properties": {"density": {"bar": "met", "least_change_taken_as_resolved": "13%"}, "number density": {"bar": "met", "least_change_taken_as_resolved": "13%"}}}, "density_g_per_cm3": {"mean": 4.864, "standard_error": 0.006}, "atoms_per_nm3": {"mean": 31.145, "standard_error": 0.036}, "mean_coordination": {"mean": 2.364, "standard_error": 0.005}, "formation_energy_ev_per_atom": {"mean": 0.01, "standard_error": 0.002}, "r2scan_gap_ev": {"mean": 0.669, "standard_error": 0.073}, "r2scan_gap_without_tail_states_ev": {"mean": 1.313, "standard_error": 0.027}, "hse06_gap_ev": {"mean": 1.008, "standard_error": 0.083}, "hse06_gap_without_tail_states_ev": {"mean": 1.734, "standard_error": 0.032}, "each_glass_density_g_per_cm3": [4.859, 4.843, 4.845, 4.848, 4.868, 4.835, 4.884, 4.867, 4.861, 4.873, 4.9, 4.849, 4.879, 4.914, 4.87, 4.835], "neighbours": {"As": {"As": {"number": 0.18, "distance_angstrom": 2.524}, "Sb": {"number": 0.001, "distance_angstrom": 2.696}, "Se": {"number": 2.274, "distance_angstrom": 2.435}, "Te": {"number": 0.563, "distance_angstrom": 2.687}}, "Sb": {"As": {"number": 0.006, "distance_angstrom": 2.696}, "Se": {"number": 2.747, "distance_angstrom": 2.654}, "Te": {"number": 0.509, "distance_angstrom": 2.934}}, "Se": {"As": {"number": 1.377, "distance_angstrom": 2.435}, "Sb": {"number": 0.333, "distance_angstrom": 2.654}, "Se": {"number": 0.027, "distance_angstrom": 2.367}, "Te": {"number": 0.276, "distance_angstrom": 2.599}}, "Te": {"As": {"number": 0.49, "distance_angstrom": 2.687}, "Sb": {"number": 0.089, "distance_angstrom": 2.934}, "Se": {"number": 0.397, "distance_angstrom": 2.599}, "Te": {"number": 1.168, "distance_angstrom": 2.837}}}, "small_cells": {"asked": 6, "relaxed": 6, "with_hse06": 6, "whose_relaxation_ended_early": 0, "with_crystalline_order": 0}, "run_times": ["a learned potential's quench at 0.5 K/ps in LAMMPS, 4 melts to a run, 4 runs (400 to 401 atoms): 5,746 to 7,289 s each on 4 vCPUs (AMD EPYC).", "a learned potential's quench of 6 small cells in LAMMPS (80 atoms): 158 s on 4 vCPUs (AMD EPYC).", "r²SCAN-D3 relaxation, 6 runs (80 atoms): 323 to 814 s each on 16 vCPUs (AMD EPYC, Intel Xeon).", "r²SCAN-D3 single point, 6 runs (80 atoms): 10 to 43 s each on 16 vCPUs (AMD EPYC, Intel Xeon).", "HSE06 single point, 6 runs (80 atoms): 30 to 77 s each on 16 vCPUs (AMD EPYC, Intel Xeon)."]}